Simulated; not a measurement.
{"formula": "Na3AsSO3·7H2O", "space_group": "P2_1", "property": "relaxed structure and formation energy", "method": {"name": "r²SCAN", "program": "dft", "known_error": "On oxides and halides in our tests, it missed measured formation enthalpies by 0.07 eV per atom and volumes by 1% on average. Its competing phases and elements may have used any of our builds. Put on one zero, their energies agreed within 0.13 meV per atom in nine of ten, but about one magnetic run in fifty ended in another state."}, "notes": ["DFT took every step of the relaxation. No distortion of lower symmetry was looked for, except any that an order of spins or orbitals brings, so the crystal may be unstable against one.", "The hull is built from a list of measured and predicted phases of these elements, in the same method. Most of those were relaxed by a learned potential and then loosely by DFT, which in a few left the potential's cell as it was.", "The formation energy leaves out zero-point energy, which matters with so much hydrogen.", "A label such as Na1 counts that element's sites, in the structure's order.", "The gap in r²SCAN is typically 20 to 30% too narrow, by our tests."], "caution": "Some of these results are doubtful; see the notes after them.", "values": {"formation_energy_eV_per_atom": -1.22, "energy_above_hull_meV_per_atom": 0, "cohesive_energy_eV_per_atom": 3.64, "band_gap_eV": 4.2, "gap_is_direct": true, "least_direct_gap_eV": 4.2, "density_g_per_cm3": 2.0, "volume_Å3_per_atom": 10.01, "magnetic_order": "none", "dimensions_of_bonding": 3, "is_polar": true, "nearest_neighbours_Å": {"H–O": 0.97, "As–O": 1.69, "As–S": 2.14, "Na–O": 2.27}, "neighbours": {"Na1": "5 O at 2.33 to 2.71 Å and 1 S at 3.32 Å", "Na2": "5 O at 2.38 to 2.46 Å and 1 S at 2.96 Å [NaO₅S octahedron, angles 80 to 109°]", "Na3": "5 O (3 at 2.27 to 2.34 and 2 at 2.68 to 2.93 Å) and 1 S at 2.99 Å [NaO₅S octahedron, uneven bonds, angles 72 to 112°; 1 more O at 3.38 Å]", "H1, H4, H5, H6, H7, H9, H11 and H12": "1 O at 0.99 to 1.00 Å, facing 1 O at 1.66 to 1.74 Å (O–H···O 162 to 177°)", "H2, H3, H10 and H13": "1 O at 0.97 to 0.98 Å, facing 1 O at 1.76 to 1.92 Å (O–H···O 156 to 175°)", "H8 and H14": "1 O at 0.97 Å, facing 1 S at 2.39 to 2.45 Å (O–H···S 145 to 171°)", "As": "3 O (1 at 1.69, 1 at 1.70 and 1 at 1.71 Å) and 1 S at 2.14 Å [AsO₃S tetrahedron, angles 107 to 114°]", "O1": "2 H at 0.97 and 1.00 Å (106° apart) and 3 Na (1 at 2.39, 1 at 2.44 and 1 at 2.93 Å, the nearest two 89° apart)", "O2": "2 H at 1.66 and 1.67 Å (bonded to other atoms) and 1 As at 1.70 Å", "O3, O5, O8 and O10": "2 H at 0.97 to 0.99 Å (106 to 109° apart) and 2 Na at 2.27 to 2.43 Å (Na–O–Na 92 to 124°)", "O4": "2 H at 0.98 and 1.00 Å (107° apart) and 3 Na (1 at 2.43, 1 at 2.46 and 1 at 2.68 Å)", "O6": "3 H (1 at 1.67, 1 at 1.68 and 1 at 1.69 Å) (bonded to other atoms) and 1 As at 1.69 Å", "O7": "1 H at 1.66 Å (bonded to another atom) and 1 As at 1.71 Å", "O9": "2 H at 0.97 and 0.99 Å (109° apart) and 1 Na at 2.71 Å", "S": "1 As at 2.14 Å and 3 Na (1 at 2.96, 1 at 2.99 and 1 at 3.32 Å)"}, "shortest_distances_of_other_pairs_Å": {"Na–Na": 3.35}, "lowest_mixture_of_other_formulas": [{"formula": "Na2S·9H2O", "space_group": "P4_322", "share_of_atoms": 0.603, "formation_energy_eV_per_atom": -1.087}, {"formula": "Na3AsO4·3H2O", "space_group": "R3", "share_of_atoms": 0.195, "formation_energy_eV_per_atom": -1.452, "structure_is_by_analogy": true}, {"formula": "Na2SO4", "space_group": "Fddd", "share_of_atoms": 0.101, "formation_energy_eV_per_atom": -1.969, "structure_is_from": "the Materials Project"}, {"formula": "H2O", "space_group": "Cmc2_1", "share_of_atoms": 0.078, "formation_energy_eV_per_atom": -1.045, "structure_is_from": "the Materials Project"}, {"formula": "As", "share_of_atoms": 0.023}], "energy_above_that_mixture_meV_per_atom": -1}, "measured": ["Measured: volume 10.14 Å³/atom (diffraction)."], "structure": {"cell": {"a": 6.643, "b": 12.646, "c": 6.913, "beta": 91.45}, "sites": [["Na", "2a", 0.2321, 0, 0.2083], ["Na", "2a", 0.2119, 0.9032, 0.6644], ["Na", "2a", 0.2155, 0.2621, 0.3341], ["H", "2a", 0.0008, 0.3095, 0.6838], ["H", "2a", 0.1216, 0.4144, 0.6528], ["H", "2a", 0.1858, 0.6874, 0.5986], ["H", "2a", 0.1747, 0.1177, 0.6173], ["H", "2a", 0.1909, 0.7022, 0.8253], ["H", "2a", 0.1949, 0.1744, 0.9519], ["H", "2a", 0.3463, 0.5438, 0.5939], ["H", "2a", 0.3164, 0.5141, 0.8168], ["H", "2a", 0.3651, 0.8163, 0.0051], ["H", "2a", 0.4041, 0.098, 0.5693], ["H", "2a", 0.4356, 0.7569, 0.4443], ["H", "2a", 0.4263, 0.1676, 0.0139], ["H", "2a", 0.5365, 0.8688, 0.4019], ["H", "2a", 0.4784, 0.4046, 0.0465], ["As", "2a", 0.1986, 0.6209, 0.2028], ["O", "2a", -0.0071, 0.3807, 0.6227], ["O", "2a", 0.0221, 0.1848, 0.7595], ["O", "2a", 0.1149, 0.7207, 0.7049], ["O", "2a", 0.2655, 0.0802, 0.5275], ["O", "2a", 0.2884, 0.1637, 0.0633], ["O", "2a", 0.3265, 0.6855, 0.0299], ["O", "2a", 0.3382, 0.6307, 0.4131], ["O", "2a", 0.3787, 0.8922, -0.0275], ["O", "2a", 0.3704, 0.4894, 0.6954], ["O", "2a", 0.4928, 0.8215, 0.5038], ["S", "2a", 0.1437, 0.4616, 0.11]], "relaxed_in": "r²SCAN", "before_relaxation": {"source": "a calculated one from the Materials Project", "space_group": "P2_1", "cell": {"a": 6.775, "b": 12.742, "c": 7.106, "beta": 94.13}, "sites": [["Na", "2a", 0.1996, 0, 0.2002], ["Na", "2a", 0.203, 0.8931, 0.6739], ["Na", "2a", 0.2233, 0.2553, 0.3226], ["H", "2a", 0.0065, 0.2945, 0.6882], ["H", "2a", 0.1047, 0.4087, 0.69], ["H", "2a", 0.1707, 0.6742, 0.5935], ["H", "2a", 0.1717, 0.1074, 0.62], ["H", "2a", 0.1891, 0.6874, 0.8164], ["H", "2a", 0.2002, 0.1655, 0.9457], ["H", "2a", 0.3553, 0.5388, 0.5842], ["H", "2a", 0.36, 0.4317, 0.6973], ["H", "2a", 0.3626, 0.8079, 0.0188], ["H", "2a", 0.3979, 0.091, 0.5726], ["H", "2a", 0.4204, 0.7335, 0.4634], ["H", "2a", 0.4319, 0.1549, 0.0206], ["H", "2a", 0.4735, 0.8504, 0.4116], ["H", "2a", 0.4902, 0.4056, 0.0143], ["As", "2a", 0.1995, 0.6124, 0.1931], ["O", "2a", 0.0006, 0.3667, 0.6247], ["O", "2a", 0.0212, 0.1762, 0.7673], ["O", "2a", 0.1068, 0.7075, 0.6981], ["O", "2a", 0.259, 0.0702, 0.5333], ["O", "2a", 0.2937, 0.1561, 0.0606], ["O", "2a", 0.3207, 0.6809, 0.0272], ["O", "2a", 0.3464, 0.6204, 0.4056], ["O", "2a", 0.3718, 0.8866, 0.0036], ["O", "2a", 0.3862, 0.5063, 0.7117], ["O", "2a", 0.4759, 0.8025, 0.5192], ["S", "2a", 0.1394, 0.4524, 0.1095]]}}, "notes_on_the_results": {"notes": ["Through its 5 O and 1 S, Na1 shares edges with 3 Na, and corners with 2 Na (Na–O/S–Na 125 to 166°) and 1 As. Through its 5 O and 1 S, Na2 shares a face with 1 Na, edges with 2 Na, and corners with 2 Na (Na–O–Na 124 to 163°) and 1 As. Through its 5 O and 1 S, Na3 shares a face with 1 Na, an edge with 1 Na, and corners with 4 Na (Na–O/S–Na 124 to 166°) and 1 As. Through its 3 O and 1 S, As shares corners with 3 Na.", "Started from a learned potential's guess instead, DFT ends with 32 of the 58 atoms over 0.15 Å from the places that are given, by up to 0.48 Å for H. That is 11 meV lower for all 58 atoms together.", "The formation energy is relative to bcc Na, H₂ molecules, black As (not its usual form), O₂ molecules and orthorhombic S₈.", "No moments survive from a start with parallel spins.", "The band gap is direct, at Γ."]}, "run_times": {"relaxation_and_ground_state": ["The learned potential PET-MAD, first guess at the structure, which DFT may not use (58 atoms): 38 s on 4 vCPUs (AMD EPYC).", "r²SCAN single point, 4 runs (58 atoms): from 25 s (64 k-points) to 30 s (16 k-points, spin-polarised) on 16 vCPUs (AMD EPYC), summing to 1.8 min.", "r²SCAN relaxation, 3 runs (58 atoms): from 17 s (16 k-points, 3 steps) to 33 s (12 k-points, 14 steps) on 16 vCPUs (AMD EPYC), summing to 80 s.", "r²SCAN single point with band energies, 2 runs (58 atoms, 16 k-points): 15 s (bands at 5 k-points) and 44 s (bands at 74 k-points) on 16 vCPUs (AMD EPYC).", "Together these used 69 vCPU-minutes."]}}